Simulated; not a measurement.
{"formula": "PbHfO3", "space_group": "Pbam", "property": "the electronic and static permittivities, Born charges and optical vibrations at Γ", "method": {"name": "the dielectric response, starting from the crystal as relaxed in BLYP", "program": "our DFT code", "run_in": "BLYP", "as_run": ["Our DFT code calculated the response to a field and the vibrations at Γ by perturbation theory in BLYP, for the relaxed crystal."], "by_quantity": ["birefringence: BLYP, of the electrons alone, at long wavelengths; in size", "refractive index: BLYP, of the electrons alone, at long wavelengths"], "in_general": "Perturbation theory gives the electronic permittivity and, except in most magnets, the Born charges. Where it can't take the ground state's functional, another stands in. Harmonic vibrations give the ions' part. Against measurements, r²SCAN's electronic permittivity was typically 5% off (HSE06's 2%), at worst 31% high or 66% low, and the top frequency 3%. Across 120 crystals, r²SCAN's static permittivity was typically 4% off below 20, and 21% above. Our DFT code gives the electrons' response and force constants. A repeat uses VASP. Our own scripts take slopes where runs give only forces or Berry phases, impose symmetry and sum rules, find the modes, and apply Gonze and Lee's formulas."}, "notes": ["Our DFT code calculated the response to a field and the vibrations at Γ by perturbation theory in BLYP, for the relaxed crystal."], "structure": {"cell": {"a": 6.004, "b": 11.927, "c": 8.35}, "sites": [["Pb", "4g", 0.2005, 0.1322, 0], ["Pb", "4h", 0.1934, 0.1267, 0.5], ["Hf", "8i", 0.2393, 0.3771, 0.2502], ["O", "4e", 0, 0, 0.2901], ["O", "4f", 0, 0.5, 0.268], ["O", "4g", 0.2104, 0.9, 0], ["O", "4h", 0.2305, 0.8473, 0.5], ["O", "8i", 0.0257, 0.2414, 0.223]], "relaxed_in": "BLYP", "starting_structure": "a measured one from the Crystallography Open Database"}, "values": {"electronic_permittivity": 5.79, "static_permittivity": 123.0, "refractive_index": 2.406, "birefringence": 0.057, "lowest_optical_vibration_at_Γ_in_cm⁻¹": 20, "highest_vibration_at_Γ_without_the_longitudinal_shift_in_cm⁻¹": 747, "highest_vibration_at_Γ_with_the_longitudinal_shift_in_cm⁻¹": 747}, "notes_on_the_results": {"notes": ["Electronic permittivity ε∞, with the ions held: 5.64 along a, 5.92 along b and 5.82 along c, with a mean of 5.79. Well below the gap and above the vibrations, the mean gives a refractive index of 2.406, and the birefringence is 0.057.", "Born charges in e, as means over directions, with their range over an element's sites: Pb +3.38 to +3.47, Hf +5.66, O −3.10 to −3.01.", "Static permittivity, with the ions free and the cell held: 50.6 along a, 184 along b and 134 along c, with a mean of 123. Of the 117 that the ions add to the mean, 36.3 comes from the vibration at 39 cm⁻¹ (kinetic energy 71% Pb and 19% O) and 33.4 from that at 49 cm⁻¹ (46% Pb, 31% O and 22% Hf). The lowest vibration that adds 0.1 or more is at 33 cm⁻¹ (70% Pb and 29% O), and adds 0.66. The polar vibrations' mean frequency, weighted by what each adds and taken over inverse squares, is 51 cm⁻¹.", "Optical vibrations at Γ, without the longitudinal shift, run from 20 to 747 cm⁻¹, and number 117. The lowest one's kinetic energy is 81% Pb and 13% O, and the highest one's 100% O. With the field that a long polar wave brings, the polar vibrations reach 725 cm⁻¹ at most, so the highest frequency is still the 747 of one that isn't polar."]}, "run_times": {"this_calculation": ["Our DFT code, BLYP DFPT Γ-point phonons, permittivity and Born charges with their ground state (40 atoms, 36 k-points, 144-point k-mesh for the field's response in a reduced basis): 50 min on 16 vCPUs (AMD EPYC)."]}}